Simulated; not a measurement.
{"formula": "AcGaRuO6", "space_group": "P-31c", "property": "magnetic ground state among collinear orders", "method": {"name": "r²SCAN", "program": "dft", "known_error": "On insulators without a U in our tests, it told rightly whether a magnet has a net moment or is an antiferromagnet in 124 of 135, missed measured ordered moments by 0.4 μB on average, and gave an order to 9 of 22 that really have none."}, "notes": ["The moments are spins alone, and a site's is that within a sphere whose radius is about 0.4 of its atom's shortest bond. That holds only a third to three quarters of a 4d or 5d ion's spin.", "The values with spin–orbit coupling rest on a further run, with no atom moved and the spins started along c. All the others leave it out.", "The magnetic orders were compared without spin–orbit coupling, which is strong on Ru, and can change which is lowest.", "The nearest spins form triangles, whose three spins can't all be opposed. So a non-collinear order, which this search leaves out, may be lower."], "caution": "Some of these results are doubtful; see the notes after them.", "values": {"magnetic_order": "antiferromagnetic", "kind_of_order_is_decided_in_this_method": true, "net_moment_μB_per_formula_unit": 0.0, "site_moments_μB": {"Ru": [0.99, -0.99], "O": [0.12, -0.12, 0.08, -0.08, 0.01, -0.01]}, "with_spin_orbit": {"sizes_of_spin_moments_μB": {"Ru": 0.98}}, "without_it_on_the_same_k_points": {"sizes_of_spin_moments_μB": {"Ru": 0.99}}, "list_of_orders": [{"order": "parallel spins", "energy_meV_per_magnetic_atom": 0}, {"order": "spins opposed in 2/3 of the Ru–Ru pairs at 5.16 Å and 2/3 at 6.10 Å", "energy_meV_per_magnetic_atom": 9.1}, {"order": "spins opposed in none of the Ru–Ru pairs at 5.16 Å and half at 6.10 Å", "energy_meV_per_magnetic_atom": 14.9}, {"order": "spins opposed in 2/3 of the Ru–Ru pairs at 5.16 Å and half at 6.10 Å", "energy_meV_per_magnetic_atom": 21}, {"order": "the ground state's order (spins opposed in 2/3 of the Ru–Ru pairs at 5.16 Å and 1/3 at 6.10 Å)", "energy_meV_per_magnetic_atom": 36}]}, "structure": {"cell": {"a": 5.165, "c": 10.64}, "sites": [["Ga", "2c", "1/3", "2/3", 0.25], ["Ac", "2b", 0, 0, 0], ["Ru", "2d", "2/3", "1/3", 0.25], ["O", "12i", 0.0085, 0.3903, 0.6471]], "relaxed_in": "r²SCAN", "starting_structure": "a calculated one from the Alexandria database"}, "ground_state": {"method": "r²SCAN", "program": "dft", "energy_above_hull_meV_per_atom": 42}, "notes_on_the_results": {"notes": ["By their coarse meshes of k-points, the list's energies can be several meV off.", "Spins are opposed in 2/3 of the Ru–Ru pairs at 5.16 Å and in 1/3 at 6.10 Å. The spins form (100) layers 1.5 to 3.0 Å apart, two up and two down.", "This is the lowest state found from nine collinear starts. The list's distances and energies, per Ru, are from rougher runs with fewer k-points, on the structure to which parallel spins first relaxed. With the two compared states relaxed and with the full k-points, this state lies 8.7 meV per Ru below parallel spins. The list leaves out further states, from +38 up.", "The starting structure's symmetry leaves electrons in a partly filled degenerate level, which this order's lower symmetry splits. Parallel spins weren't found with the same distortion, so the small difference between the two may hold more than a coupling of the spins.", "In its magnetic order, a distortion strains the crystal by up to 2.4% and shifts atoms by up to 0.08 Å, which is averaged out in the structure that is given. Before that averaging, Ru has 6 O (2 at 1.86 and 4 at 1.94 Å).", "The ground state's band edges weren't searched for again with spin–orbit coupling, so its gap with that may be too wide.", "Without a U, the gap in r²SCAN of a compound with moments on an open d shell can be several times too narrow."]}}